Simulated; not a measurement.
{"formula": "La2ScIn", "space_group": "P4/mmm", "property": "electric field gradients and quadrupole couplings", "method": {"name": "r²SCAN", "program": "dft", "known_error": "In our tests on 74 crystals, 83 quadrupole couplings of various elements lay typically 10% from the measured ones, and within 25% four times in five, though small ones can be far off."}, "notes": ["The gradients are for atoms at rest. Vzz is the tensor's principal value of largest size. A coupling is the size of eQVzz/h, for the isotope's tabulated quadrupole moment Q (Stone, IAEA, INDC(NDS)-0833, 2021).", "Spin–orbit coupling is left out, which can move the gradients at and beside In. In our tests it moved some heavy elements' by next to nothing, and Bi's in Bi₂Se₃ by over half."], "caution": "Some of these results are doubtful; see the notes after them.", "structure": {"cell": {"a": 4.826, "c": 5.062}, "sites": [["La", "2e", 0, 0.5, 0.5], ["Sc", "1a", 0, 0, 0], ["In", "1c", 0.5, 0.5, 0]], "relaxed_in": "r²SCAN", "starting_structure": "a calculated one from the Alexandria database"}, "values": {"sites": {"La": {"Vzz_1e21_V_per_m2": 13.1, "asymmetry": 0.97, "isotope": "139La", "quadrupole_coupling_size_MHz": 65.2, "highest_NQR_line_MHz": 12.6}, "Sc": {"Vzz_1e21_V_per_m2": -0.33, "asymmetry": 0.0, "isotope": "45Sc", "quadrupole_coupling_size_MHz": 1.76, "highest_NQR_line_MHz": 0.377}, "In": {"Vzz_1e21_V_per_m2": -0.36, "asymmetry": 0.0, "Vzz_axis": "along c", "isotope": "115In", "quadrupole_coupling_size_MHz": 6.78, "highest_NQR_line_MHz": 1.13}}}, "ground_state": {"method": "r²SCAN", "program": "dft", "energy_above_hull_meV_per_atom": 66, "magnetic_order": "none"}, "notes_on_the_results": {"notes": ["By Löwdin's projections, In's p orbital along the axis of Vzz holds 0.79 electrons, and the two across it 0.89 each on average. These counts move charge from anions to cations, so they compare only between sites with like neighbours, and to about 0.03 electron. In our tests an imbalance of under 0.2 electron followed the gradient poorly.", "At La and Sc, a coarser mesh of k-points may change the gradient by up to a quarter, or by 0.04 × 10²¹ V/m² where it is small.", "Where the asymmetry is near 1, Vzz's sign and axis say little."]}, "run_times": {"this_property": ["r²SCAN single point with electric field gradients (4 atoms, 8,624 k-points): 19 s on 16 vCPUs (AMD EPYC).", "r²SCAN single point with electric field gradients (4 atoms, 3,168 k-points): 45 s on 4 vCPUs (AMD EPYC).", "r²SCAN single point (4 atoms, 1,764 k-points): 23 s on 4 vCPUs (AMD EPYC).", "Together these used 9.6 vCPU-minutes."]}}